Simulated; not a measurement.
{"material": "amorphous SiO₂/largely crystalline HfO₂ with an oxide layer of 75% Ho and 25% Ce", "family": "dipole layers between amorphous silica and largely crystalline hafnia", "design": {"dopant": "Ho", "codopant": "Ce", "share": 25}, "added_cations_1e14_per_cm2": {"Ce": 1.81, "Ho": 5.44}, "method": "Learned potentials made this structure. NEP89 quenched the two films, and PET-MAD relaxed them, and then, with every mass set to 25 u, melted the middle of the stack at 5000 K, held it at 3200 K for 4.5 ps, cooled it to 1400 K in 9 ps and then to 100 K, and relaxed it. r²SCAN in our DFT code at 500 eV (PAW, Γ point, dipole correction) then relaxed it for up to 12 steps, towards 0.12 eV/Å. Atoms tagged 0 stayed where the potentials put them, and those tagged 2 moved as one body. The undoped stacks' and crystalline oxides' values were calculated beforehand in our DFT code, with the same PAW files. A threshold shift is the vacuum step of a blank, which is the same stack with a layer of HfO₂, less this stack's. The learned potential is poor for open 4f shells, so it melted Y in place of Ho, and only the DFT relaxation tells the two apart. There Ho is trivalent, with its 4f electrons held in the core, so their levels are left out of the gap.", "check_against_measurements": "This method missed its check: for six elements, differences between mean shifts were 0.32 V off, where 0.25 was allowed and predicting no change gives 0.44. That supports a large change's direction, and not its size. The other quantities are unchecked. No measured shift was compared for Ce. No measured shift was compared for Ho.", "limits": "There is no silicon channel, gate metal or fixed charge, and the layer was put at the interface by hand. The potentials have no explicit long-range electrostatics. PET-MAD's energies favour large dipoles more than r²SCAN's do, so it probably exaggerates differences between layers. The slab's free faces can set its gap. The melt's height is fixed by an assumed volume for each oxide, which the added thickness mostly repeats.", "note": "This is one small glass. Its step scatters from glass to glass by 0.6 to 1.2 V, depending on the layer, so only the mean of many is a prediction. A state's shares are as our DFT code divides it among the atoms, and another division would give other shares.", "caution": "Some of these results are doubtful; see the notes after them.", "zero_of_the_shifts": "The blank only adds HfO₂ to HfO₂, which should shift nothing, yet its vacuum step lies 0.26 ± 0.05 V from that of the stack with no layer, for an unknown cause. So the zero of these shifts is unsure by about that much, and those from the blank were mostly more negative than the measured ones.", "threshold_shift_of_all_cells_V": {"mean": -0.411, "standard_error": 0.067, "cells": 126, "mean_from_the_stack_with_no_layer": -0.133}, "r2SCAN": {"vacuum_step_hafnia_less_silica_eV": -1.112, "slab_gap_eV": 1.62, "highest_filled_state_shares": {"O": 0.93, "Si": 0.0, "Hf": 0.05, "Ce": 0.0, "Ho": 0.02}, "lowest_empty_state_shares": {"O": 0.04, "Si": 0.0, "Hf": 0.0, "Ce": 0.96, "Ho": 0.0}, "threshold_shift_V": -0.51, "largest_force_left_eV_per_angstrom": 0.08, "dopants": {"Ce": {"effective_coordination_number": 4.73, "oxygen_bond_angstrom": 2.207, "share_of_its_oxygens_on_Si": 0.11, "share_of_its_oxygens_on_Hf": 0.89}, "Ho": {"effective_coordination_number": 5.53, "oxygen_bond_angstrom": 2.268, "share_of_its_oxygens_on_Si": 0.37, "share_of_its_oxygens_on_Hf": 0.7}}, "Si_O_Si_bridges": 43, "oxygens_on_one_Si": 10, "O_O_bonds": 0}, "structure_from_the_learned_potentials": {"cell_angstrom": [10.5, 10.5, 29.0], "elements": "O Si O Si O O O Si Si Si Si O O O O O O O Si O O O O O O O O Si Si O O O Si Si Si Si O O O O O Si O Si Si O O Si O O O Si Si Si O O Si O O O O O O O O O O Si Si O O Si O O O O Hf O Hf O Hf O O O O O O O Hf O O O O Hf O Hf Hf Hf Hf Hf O O O O O O O O Hf Hf O O O O O O O O Hf Hf O O Hf O Hf O O Hf O Hf O Hf O O Hf O Hf O Hf Hf O Hf O O Ce O O Ho Ho Ho O Ho O Ce O O O Ho O O O O O O Ho", "tags": "111000110111011110001100110111010010110011110001111000000001000001000001122112111111121221121221221122221211112111222112122222222112112122121122111111111111111111111", "positions_angstrom": [[5.271, 3.907, 14.958], [1.248, 0.604, 12.13], [7.021, 2.625, 9.875], [8.991, 2.382, 6.338], [5.299, 9.043, 7.237], [9.316, 6.219, 5.252], [5.31, 6.739, 14.298], [6.788, 10.475, 12.402], [4.609, 7.704, 7.82], [0.799, 5.323, 10.278], [4.774, 2.2, 11.574], [3.924, 6.971, 11.939], [9.418, 9.768, 7.6], [10.145, 0.254, 11.882], [7.191, 5.283, 9.839], [1.867, 6.641, 10.29], [4.053, 5.294, 9.728], [3.86, 3.095, 8.126], [1.38, 1.75, 6.697], [6.755, 5.609, 5.245], [1.14, 2.026, 12.843], [4.329, 7.76, 9.435], [10.026, 8.776, 5.251], [5.055, 3.831, 5.986], [5.541, 3.696, 11.553], [8.903, 0.869, 9.726], [8.08, 2.36, 7.692], [3.505, 6.708, 10.382], [1.758, 8.947, 14.39], [1.804, 10.035, 13.204], [10.437, 7.407, 7.45], [5.772, 0.907, 11.501], [5.292, 5.45, 5.918], [2.692, 6.386, 6.269], [2.796, 1.098, 9.458], [8.342, 5.941, 8.878], [8.016, 4.052, 12.012], [9.855, 5.661, 9.538], [0.071, 2.704, 6.61], [8.96, 0.892, 5.634], [1.726, 4.197, 9.503], [3.872, 6.972, 13.567], [0.465, 4.897, 11.794], [9.215, 10.124, 10.719], [9.948, 10.167, 6.101], [8.339, 5.241, 7.437], [8.464, 3.611, 5.419], [7.636, 1.475, 8.94], [7.814, 9.682, 11.38], [2.857, 5.831, 14.124], [3.686, 2.141, 10.375], [4.161, 2.634, 6.603], [5.199, 0.071, 7.752], [8.218, 5.172, 5.818], [0.951, 0.298, 6.099], [2.693, 2.35, 5.932], [10.4, 7.28, 5.819], [2.547, 5.174, 7.362], [3.906, 0.121, 8.73], [10.014, 8.935, 9.93], [8.208, 7.57, 8.719], [5.4, 6.366, 7.285], [3.919, 6.022, 5.235], [6.625, 0.3, 8.46], [1.715, 1.569, 8.26], [1.928, 0.385, 10.652], [4.995, 1.237, 6.626], [9.597, 8.398, 8.45], [3.162, 4.442, 8.69], [3.12, 7.67, 7.163], [1.366, 6.71, 5.417], [6.989, 3.949, 10.779], [8.29, 2.336, 19.581], [1.83, 9.664, 23.761], [1.831, 6.166, 23.765], [8.045, 3.314, 14.606], [4.202, 8.055, 19.359], [1.829, 2.663, 23.761], [7.838, 1.126, 15.39], [10.413, 6.085, 19.949], [4.363, 0.908, 19.508], [5.134, 6.272, 19.919], [5.226, 4.286, 17.848], [8.898, 5.98, 14.398], [2.218, 7.624, 18.822], [4.235, 4.416, 21.752], [2.887, 3.293, 15.825], [9.485, 4.422, 21.75], [2.981, 7.914, 23.337], [5.284, 9.568, 20.129], [0.436, 9.661, 20.025], [9.489, 7.914, 21.752], [0.105, 3.715, 14.838], [2.978, 0.914, 23.334], [6.756, 0.916, 21.948], [0.862, 6.153, 18.094], [0.395, 9.664, 22.232], [5.646, 6.166, 22.236], [6.45, 6.1, 18.19], [9.189, 8.27, 19.664], [9.482, 0.92, 21.749], [1.51, 4.416, 21.947], [9.522, 9.668, 23.7], [9.52, 2.668, 23.701], [7.722, 7.385, 18.838], [9.523, 6.166, 23.707], [0.377, 0.742, 17.859], [10.128, 4.375, 17.874], [1.402, 9.481, 18.094], [9.345, 4.153, 19.709], [6.76, 4.417, 21.946], [5.028, 7.522, 17.522], [0.229, 2.713, 20.171], [2.582, 5.168, 17.933], [4.232, 0.915, 21.751], [7.082, 6.165, 23.764], [4.272, 9.667, 23.709], [10.28, 8.08, 17.906], [6.681, 2.786, 18.413], [8.227, 0.916, 23.333], [2.862, 0.779, 15.434], [4.272, 6.163, 23.705], [8.232, 7.915, 23.336], [1.515, 7.915, 21.945], [2.978, 4.413, 23.335], [7.079, 2.668, 23.762], [6.762, 7.914, 21.947], [5.642, 2.667, 22.235], [7.081, 9.664, 23.762], [9.761, 0.954, 19.581], [5.799, 0.792, 15.315], [5.643, 9.664, 22.236], [7.505, 4.657, 19.141], [0.201, 6.132, 16.189], [0.392, 2.666, 22.232], [3.281, 9.895, 18.534], [8.23, 4.416, 23.335], [1.506, 0.915, 21.945], [4.316, 2.058, 14.9], [0.394, 6.167, 22.236], [5.471, 2.676, 20.14], [9.071, 4.479, 16.042], [4.237, 7.921, 21.754], [4.269, 2.665, 23.704], [3.925, 5.099, 16.125], [7.853, 9.527, 15.72], [5.591, 1.214, 17.991], [3.732, 4.13, 19.58], [9.486, 2.558, 13.027], [6.914, 5.021, 13.873], [7.705, 1.031, 13.277], [0.636, 5.635, 13.796], [3.32, 8.354, 14.337], [1.11, 1.806, 15.783], [4.045, 2.109, 12.996], [1.25, 9.262, 15.94], [2.953, 2.217, 19.267], [9.56, 7.984, 15.655], [7.374, 5.595, 16.428], [9.818, 1.087, 14.911], [8.401, 10.01, 19.466], [8.056, 2.514, 16.907], [6.044, 9.382, 13.294], [0.603, 7.871, 13.983], [5.704, 9.044, 15.329]]}, "structure_after_r2SCAN": {"cell_angstrom": [10.5, 10.5, 29.0], "elements": "O Si O Si O O O Si Si Si Si O O O O O O O Si O O O O O O O O Si Si O O O Si Si Si Si O O O O O Si O Si Si O O Si O O O Si Si Si O O Si O O O O O O O O O O Si Si O O Si O O O O Hf O Hf O Hf O O O O O O O Hf O O O O Hf O Hf Hf Hf Hf Hf O O O O O O O O Hf Hf O O O O O O O O Hf Hf O O Hf O Hf O O Hf O Hf O Hf O O Hf O Hf O Hf Hf O Hf O O Ce O O Ho Ho Ho O Ho O Ce O O O Ho O O O O O O Ho", "tags": "111000110111011110001100110111010010110011110001111000000001000001000001122112111111121221121221221122221211112111222112122222222112112122121122111111111111111111111", "positions_angstrom": [[5.35, 3.736, 14.842], [1.282, 0.552, 12.076], [6.92, 2.636, 9.793], [8.991, 2.382, 6.338], [5.299, 9.043, 7.237], [9.316, 6.219, 5.252], [5.355, 6.609, 14.19], [6.782, 10.394, 12.278], [4.609, 7.704, 7.82], [0.79, 5.271, 10.242], [4.796, 2.142, 11.543], [3.963, 6.959, 11.867], [9.418, 9.768, 7.6], [10.164, 0.24, 11.854], [7.177, 5.284, 9.823], [1.856, 6.592, 10.293], [4.066, 5.284, 9.712], [3.86, 3.095, 8.126], [1.38, 1.75, 6.697], [6.755, 5.609, 5.245], [1.209, 1.965, 12.806], [4.312, 7.763, 9.421], [10.026, 8.776, 5.251], [5.055, 3.831, 5.986], [5.549, 3.652, 11.564], [8.882, 0.91, 9.759], [8.08, 2.36, 7.692], [3.495, 6.692, 10.344], [1.815, 8.83, 14.225], [1.88, 9.952, 13.085], [10.437, 7.407, 7.45], [5.783, 0.846, 11.381], [5.292, 5.45, 5.918], [2.692, 6.386, 6.269], [2.801, 1.099, 9.442], [8.342, 5.941, 8.878], [8.048, 3.982, 11.915], [9.857, 5.656, 9.514], [0.071, 2.704, 6.61], [8.96, 0.892, 5.634], [1.726, 4.165, 9.468], [3.922, 6.879, 13.473], [0.434, 4.749, 11.716], [9.23, 10.119, 10.688], [9.948, 10.167, 6.101], [8.339, 5.241, 7.437], [8.464, 3.611, 5.419], [7.618, 1.48, 8.933], [7.831, 9.597, 11.282], [2.903, 5.714, 13.972], [3.676, 2.142, 10.372], [4.161, 2.634, 6.603], [5.199, 0.071, 7.752], [8.218, 5.172, 5.818], [0.951, 0.298, 6.099], [2.693, 2.35, 5.932], [10.4, 7.28, 5.819], [2.547, 5.174, 7.362], [3.906, 0.121, 8.73], [10.051, 8.945, 9.906], [8.208, 7.57, 8.719], [5.4, 6.366, 7.285], [3.919, 6.022, 5.235], [6.625, 0.3, 8.46], [1.715, 1.569, 8.26], [1.927, 0.353, 10.594], [4.995, 1.237, 6.626], [9.597, 8.398, 8.45], [3.162, 4.442, 8.69], [3.12, 7.67, 7.163], [1.366, 6.71, 5.417], [6.969, 3.928, 10.733], [8.336, 2.241, 19.37], [1.9, 9.551, 23.484], [1.901, 6.053, 23.488], [8.104, 3.187, 14.448], [4.274, 7.959, 19.108], [1.899, 2.55, 23.484], [7.92, 0.994, 15.2], [10.494, 5.973, 19.706], [4.421, 0.81, 19.226], [5.247, 6.185, 19.659], [5.273, 4.189, 17.647], [8.97, 5.887, 14.273], [2.299, 7.531, 18.566], [4.305, 4.303, 21.475], [2.931, 3.182, 15.65], [9.555, 4.309, 21.473], [3.051, 7.802, 23.06], [5.365, 9.469, 19.847], [0.487, 9.562, 19.762], [9.559, 7.801, 21.475], [0.129, 3.623, 14.653], [3.048, 0.801, 23.057], [6.826, 0.804, 21.671], [0.951, 6.058, 17.87], [0.465, 9.551, 21.955], [5.716, 6.053, 21.959], [6.514, 6.004, 17.935], [9.254, 8.165, 19.394], [9.552, 0.808, 21.472], [1.58, 4.303, 21.67], [9.592, 9.555, 23.423], [9.59, 2.555, 23.424], [7.876, 7.256, 18.435], [9.593, 6.053, 23.43], [0.434, 0.638, 17.601], [10.229, 4.266, 17.628], [1.467, 9.382, 17.86], [9.429, 4.041, 19.452], [6.83, 4.304, 21.669], [5.111, 7.436, 17.262], [0.293, 2.591, 19.892], [2.665, 5.065, 17.731], [4.302, 0.802, 21.474], [7.152, 6.052, 23.487], [4.342, 9.554, 23.432], [10.366, 7.974, 17.663], [6.749, 2.702, 18.177], [8.297, 0.803, 23.056], [2.918, 0.642, 15.371], [4.342, 6.05, 23.428], [8.302, 7.802, 23.058], [1.585, 7.802, 21.668], [3.048, 4.3, 23.058], [7.149, 2.555, 23.485], [6.832, 7.801, 21.67], [5.712, 2.554, 21.958], [7.151, 9.551, 23.485], [9.795, 0.848, 19.312], [5.895, 0.601, 15.155], [5.713, 9.552, 21.959], [7.607, 4.56, 18.836], [0.325, 6.043, 15.969], [0.462, 2.553, 21.955], [3.349, 9.792, 18.29], [8.3, 4.303, 23.058], [1.576, 0.802, 21.668], [4.402, 1.883, 14.865], [0.464, 6.054, 21.959], [5.543, 2.565, 19.873], [9.119, 4.378, 15.861], [4.307, 7.808, 21.477], [4.339, 2.552, 23.427], [3.995, 4.972, 15.93], [7.948, 9.373, 15.499], [5.583, 1.198, 17.668], [3.809, 4.012, 19.335], [9.531, 2.501, 12.877], [6.965, 4.904, 13.785], [7.724, 0.954, 13.118], [0.689, 5.537, 13.671], [3.368, 8.24, 14.245], [1.163, 1.735, 15.583], [4.098, 1.961, 12.971], [1.264, 9.129, 15.744], [3.02, 2.122, 19.005], [9.67, 7.889, 15.446], [7.326, 5.395, 16.144], [9.88, 0.981, 14.706], [8.452, 9.89, 19.169], [8.17, 2.365, 16.723], [6.036, 9.281, 13.142], [0.677, 7.76, 13.76], [5.83, 8.898, 15.19]]}, "notes_on_the_results": {"known_limit": "Where our DFT code holds a lanthanide's 4f shell in the core, it uses pslibrary's PAW files with an added f projector. That projector was set by agreement with VASP, so a repeat in VASP isn't wholly independent. "}, "run_times": ["melt and quench of 2 cells with the learned potential PET-MAD, 64 runs (165 atoms): 2,097 to 5,542 s each on 4 vCPUs (AMD EPYC, Intel Xeon).", "r²SCAN relaxation in our DFT code, 128 runs (165 atoms): 341 to 6,477 s each on 16 vCPUs (AMD EPYC, Intel Xeon).", "HSE06 single point in our DFT code, 4 runs (165 atoms): 601 to 777 s each on 16 vCPUs (AMD EPYC)."]}